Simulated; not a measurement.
{"formula": "CaCu2F9", "space_group": "P321", "property": "magnetic ground state among collinear orders", "method": {"name": "r²SCAN", "program": "dft", "known_error": "On insulators without a U in our tests, it told rightly whether a magnet has a net moment or is an antiferromagnet in 124 of 135, missed measured ordered moments by 0.4 μB on average, and gave an order to 9 of 22 that really have none. Its competing phases and elements may have used one too. Put on one zero, their energies agreed within 0.13 meV per atom in nine of ten, but about one magnetic run in fifty ended in another state."}, "notes": ["The moments are spins alone, and a site's is that within a sphere whose radius is about 0.4 of its atom's shortest bond.", "A label such as F1 counts that element's sites, in the structure's order."], "caution": "Some of these results are doubtful; see the notes after them.", "values": {"magnetic_order": "antiferromagnetic", "kind_of_order_is_decided_in_this_method": true, "net_moment_μB_per_formula_unit": 0.0, "site_moments_μB": {"Cu": [0.86, -0.86], "F1": [0.03, -0.03, 0.0], "F2": [0.2, -0.2, 0.1, -0.1]}, "list_of_orders": [{"order": "parallel spins", "energy_meV_per_magnetic_atom": 0}, {"order": "spins opposed in none of the Cu–Cu pairs at 3.53 Å, all at 5.80 Å and none at 6.04 Å", "energy_meV_per_magnetic_atom": 0.5}, {"order": "spins opposed in 1/3 of the Cu–Cu pairs at 3.53 Å, 1/3 at 5.80 Å and all at 6.04 Å", "energy_meV_per_magnetic_atom": 3.9}, {"order": "spins opposed in 1/3 of the Cu–Cu pairs at 3.53 Å, 2/3 at 5.80 Å and all at 6.04 Å", "energy_meV_per_magnetic_atom": 4.3}, {"order": "the ground state's order (spins opposed in 2/3 of the Cu–Cu pairs at 3.53 Å, 2/3 at 5.80 Å and none at 6.04 Å)", "energy_meV_per_magnetic_atom": 5.0}, {"order": "spins opposed in all of the Cu–Cu pairs at 3.53 Å, none at 5.80 Å and all at 6.04 Å", "energy_meV_per_magnetic_atom": 59}]}, "structure": {"cell": {"a": 4.911, "c": 7.19}, "sites": [["Ca", "1a", 0, 0, 0], ["Cu", "2d", "1/3", "2/3", 0.3521], ["F", "3f", 0.6365, 0, 0.5], ["F", "6g", 0.0352, 0.365, 0.2032]], "relaxed_in": "r²SCAN", "starting_structure": "a calculated one, made by putting other elements into a structure from the Materials Project or the Crystallography Open Database and relaxing it with the learned potential PET-OMat"}, "ground_state": {"method": "r²SCAN", "program": "dft", "energy_above_hull_meV_per_atom": 77}, "notes_on_the_results": {"notes": ["By their coarse meshes of k-points, the list's energies can be several meV off.", "Spins are opposed in 2/3 of the Cu–Cu pairs at 3.54 Å and in 2/3 at 4.91 Å. The spins form alternating (102) layers, 2.7 Å apart.", "This is the lowest state found from 15 collinear starts. The list's distances and energies, per Cu, are from rougher runs with fewer k-points, on the structure relaxed from parallel spins. With the two compared states relaxed and with the full k-points, this state lies 16.6 meV per Cu below parallel spins. The list leaves out further states, from +4.9 up.", "The starting structure's symmetry leaves electrons in a partly filled degenerate level, which this order's lower symmetry splits. Parallel spins weren't found with the same distortion, so the small difference between the two may hold more than a coupling of the spins.", "In its magnetic order, a distortion strains the crystal by up to 2.0% and shifts atoms by up to 0.06 Å, which is averaged out in the structure that is given. Before that averaging, Cu has 6 F at 1.79 to 1.95 Å.", "Without a U, the gap in r²SCAN of a compound with moments on an open d shell can be several times too narrow."]}}